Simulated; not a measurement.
{"formula": "TiGeO4", "space_group": "P2_1/c", "property": "electronic permittivity and Born charges", "method": {"name": "HSE06 perturbation theory, with the ions held, on the structure from r²SCAN", "program": "dft", "known_error": "In our tests of HSE06 on 19 crystals without moments, the electronic permittivity was typically 2% from the measured one, and at worst 35% too low."}, "notes": ["The indices and the reflectance, at normal incidence, hold well below the gap and above the vibrations, and the polarisability is by Clausius and Mossotti's relation. A single permittivity is a mean over directions, and the single index and the reflectance follow from the mean electronic permittivity. The principal indices are listed lowest first, and the birefringence is their spread.", "Tensors have x along a and y in the plane of a and b, and a Born tensor is that of the atom at its site's listed position, with a row for each direction of the field. An element's sites are numbered in the structure's order.", "The structure's stability wasn't tested in HSE06.", "The remaining notes are on the crystal's structure and ground state.", "The gap in r²SCAN is typically 20 to 30% too narrow, by our tests."], "values": {"electronic_permittivity": 5.0, "refractive_index": 2.24, "principal_refractive_indices": [2.184, 2.19, 2.333], "birefringence": 0.149, "reflectance_below_the_gap": 0.146, "electronic_polarisability_Å3_per_formula_unit": 8.08, "electronic_permittivity_tensor": [[4.92, 0, 0.28], [0, 4.79, 0], [0.28, 0, 5.29]], "born_charges_e": [{"site": "Ti", "mean": 6.02, "tensor": [[5.58, 0.3, 0.15], [0.7, 5.89, 0.18], [0, -0.61, 6.58]]}, {"site": "Ge", "mean": 4.61, "tensor": [[4.87, 0.84, 0.45], [0.47, 4.3, -0.67], [0.6, -0.08, 4.67]]}, {"site": "O1", "mean": -2.81, "tensor": [[-2.41, 0.98, 0.12], [1.01, -2.82, -1.02], [0.15, -1.13, -3.2]]}, {"site": "O2", "mean": -2.5, "tensor": [[-2.81, -0.94, -0.42], [-0.91, -2.28, 0.32], [-0.45, 0.22, -2.42]]}]}, "structure": {"cell": {"a": 5.373, "b": 4.492, "c": 5.347, "beta": 113.47}, "sites": [["Ti", "2a", 0, 0, 0], ["Ge", "2d", 0.5, 0, 0.5], ["O", "4e", 0.1603, 0.1864, 0.3554], ["O", "4e", 0.3534, 0.7023, 0.6571]], "relaxed_in": "r²SCAN", "starting_structure": "a calculated one from the Alexandria database"}, "ground_state": {"method": "r²SCAN", "program": "dft", "energy_above_hull_meV_per_atom": 46, "magnetic_order": "none"}, "run_times": {"this_property": ["HSE06 single point (12 atoms, 36 k-points): 10 s on 16 vCPUs (AMD EPYC).", "HSE06 DFPT permittivity and Born charges with their ground state (12 atoms, 36 k-points, 96-point k-mesh for the field's response in a reduced basis, 8×8×8 k-mesh for the sum of the electric susceptibility, 3×3×3 k-mesh for the exact exchange in that response): 19 min on 16 vCPUs (AMD EPYC).", "Together these used 5.1 vCPU-hours."]}}